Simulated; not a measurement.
{"formula": "ZnSiAsP", "space_group": "I2_12_12_1", "property": "self-trapping of a carrier as a small polaron", "of": {"carrier": "hole"}, "method": {"name": "r²SCAN supercell at one k-point, searched from several distortions in PBEsol, with the carrier's self-interaction avoided by taking its energy from an orbital of the distorted, neutral cell and its forces from a run with a twentieth of it", "program": "VASP 6.6.1, with our DFT code for the permittivities", "known_error": "In 34 cases in oxides and halides, of which only three were free holes, it agreed with measurement on whether a carrier traps itself."}, "notes": ["The remaining notes are on the crystal's structure and ground state.", "The gap in r²SCAN is typically 20 to 30% too narrow, by our tests."], "values": {"trapping_energy_eV": 0.0}, "structure": {"cell": {"a": 5.471, "b": 5.509, "c": 10.694}, "sites": [["Zn", "4c", 0, 0.25, 0.1175], ["Si", "4c", 0, 0.25, 0.6213], ["As", "4a", 0.26, 0, 0.25], ["P", "4b", 0.25, 0.5197, 0]], "relaxed_in": "r²SCAN", "starting_structure": "a calculated one from the Materials Project"}, "ground_state": {"method": "r²SCAN", "program": "our DFT code", "energy_above_hull_meV_per_atom": 8, "magnetic_order": "none"}, "notes_on_the_results": {"notes": ["The supercell has 48 atoms, and its images lie 10.2 Å apart. In that cell, at one mean-value k-point, away from Γ, VASP relaxed three starting distortions with PBEsol, in which none bound the hole, and then the likeliest of them with r²SCAN. In r²SCAN, at that k-point, the undistorted cell's highest filled orbital is 42% on As, 34% on P, 18% on Zn and 6% on Si, counting only what lies within spheres about the atoms.", "No self-trapped hole was found. From the likeliest starting structure it spread too far to count as localised in both functionals, even when the forces that it exerts on the atoms were artificially increased. So the trapping energy is given as 0. A large polaron, wider than the cell, isn't ruled out.", "A starting distortion around a single atom was calculated for As, P and Zn, and for no other element. The valence-band top is mixed with Zn's 3d levels, which r²SCAN puts too high. That favours a free hole, so a hole that would trap itself may have been missed."]}, "run_times": {"this_property": ["Our DFT code, r²SCAN single point (8 atoms, 72 k-points): 11 s on 4 vCPUs (Intel Xeon Platinum 8259CL).", "Our DFT code, r²SCAN DFPT Γ-point phonons, permittivity and Born charges with their ground state (8 atoms, 128 k-points, 432-point k-mesh for the density and further k-points of its own for the field's response): 43 s on 16 vCPUs (AMD EPYC)."]}}